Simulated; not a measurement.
{"formula": "PaOTeBr", "space_group": "R3m", "property": "band gap", "method": {"name": "HSE06, without phonons or spin–orbit coupling, but for the values that name the coupling", "program": "dft", "known_error": "In our three tests on gaps that end in an empty f level, HSE06 without spin–orbit coupling lay 0 to 1.1 eV above the measured optical gap."}, "notes": ["The change that spin–orbit coupling makes to the gap is from HSE06 made self-consistent with it.", "The remaining notes are on the crystal's structure and ground state.", "Few compounds of Pa have been made, so a missing competing phase is likelier than usual.", "The ground state's two gaps alone don't show whether spin–orbit coupling has inverted the bands."], "caution": "Some of these results are doubtful; see the notes after them.", "values": {"band_gap_eV": 0.84, "gap_type": "direct", "valence_top_at": "Γ", "conduction_bottom_at": "Γ", "least_direct_gap_eV": 0.84, "band_gap_with_spin_orbit_eV": 0.79, "gap_type_with_spin_orbit": "indirect, but nearly direct", "least_direct_gap_with_spin_orbit_eV": 0.8}, "structure": {"cell": {"a": 3.882, "c": 22.617}, "sites": [["Pa", "3a", 0, 0, 0], ["O", "3a", 0, 0, 0.3269], ["Te", "3a", 0, 0, 0.7615], ["Br", "3a", 0, 0, 0.5712]], "relaxed_in": "r²SCAN+rVV10", "starting_structure": "a calculated one from the Alexandria database"}, "ground_state": {"method": "r²SCAN+rVV10", "program": "dft", "energy_above_hull_meV_per_atom": 11, "band_gap_eV": 0.47, "band_gap_with_spin_orbit_eV": 0.36, "magnetic_order": "none"}, "notes_on_the_results": {"notes": ["In so narrow a gap the coupling may have inverted the bands, which this calculation doesn't check."]}, "run_times": {"this_property": ["HSE06 single point with band energies (4 atoms, 196 k-points, bands at 4 k-points): 42 s on 16 vCPUs (Intel Xeon).", "HSE06 single point (4 atoms, 196 k-points): 58 s on 16 vCPUs (Intel Xeon).", "HSE06+SOC single point with band energies (4 atoms, 196 k-points, bands at 1 k-point): 3.9 min on 16 vCPUs (Intel Xeon).", "Together these used 89 vCPU-minutes."]}}